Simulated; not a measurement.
{"formula": "InAl2As3", "space_group": "Cc", "property": "point defect", "of": {"defect": "As vacancy", "site": ["As", "4a", 0.1367, 0.0926, 0.3901]}, "method": {"name": "HSE06 supercell at one k-point, with the atoms held where r²SCAN+rVV10 left them after a search in PBEsol, and corrected for its size", "program": "VASP 6.6.1, with our DFT code for the band gap and the permittivities, and pydefect 0.10.1 for the correction", "known_error": "Seven anion vacancies' levels were 0.5 eV from measured ones on average."}, "notes": ["Charges from +3 to −3 were calculated, in a supercell of 48 atoms whose images lie 10.8 Å apart. There, at one mean-value k-point, away from Γ, VASP relaxed 21 defect structures with PBEsol, and then, with r²SCAN+rVV10, the best at each charge that the defect held. A relaxation stops, often at its first step in the second functional, once it is predicted to gain under 4 meV more in the first or 8 meV in the second, and that gain is counted. One that runs out of steps may have up to 50 meV left. The size correction (after Kumagai and Oba) uses a static permittivity of 11.4 to 11.6 by axis. Of three sites it is on the one that is lowest at a charge of +3, by 0.23 and 0.27 eV in PBEsol. Its other charges were started only there, and on another site its levels may differ.", "The remaining notes are on the crystal's structure and ground state.", "The gap in r²SCAN+rVV10 is typically 20 to 30% too narrow, by our tests."], "caution": "Some of these results are doubtful; see the notes after them.", "structure": {"cell": {"a": 7.094, "b": 12.304, "c": 7.09, "beta": 109.35}, "sites": [["In", "4a", 0, 0.0862, 0], ["Al", "4a", 0.0007, 0.2534, 0.5007], ["Al", "4a", 0.0006, 0.4172, 1], ["As", "4a", 0.1075, 0.4178, 0.3675], ["As", "4a", 0.1329, 0.2605, 0.8693], ["As", "4a", 0.1367, 0.0926, 0.3901]], "relaxed_in": "r²SCAN+rVV10", "starting_structure": "a calculated one from the Alexandria database"}, "values": {"host_band_gap_eV": 2.04, "stable_charges": [3, 1, -1, -3], "further_charges_may_be_stable": true, "transition_levels": [{"charges": "+3/+1", "above_valence_band_eV": 0.05, "below_conduction_band_eV": 1.98}, {"charges": "+1/-1", "above_valence_band_eV": 1.05, "below_conduction_band_eV": 0.99}, {"charges": "-1/-3", "above_valence_band_eV": 1.99, "below_conduction_band_eV": 0.04}]}, "ground_state": {"method": "r²SCAN+rVV10", "program": "our DFT code", "energy_above_hull_meV_per_atom": 3, "magnetic_order": "none"}, "notes_on_the_results": {"notes": ["VASP then ran HSE06 on seven of the defect's structures and on the perfect cell, with the atoms held. Those are the states that were stable in r²SCAN or might become so, and the hybrid hasn't tested any other charge. The valence-band top is the perfect cell's highest level, moved by r²SCAN's step from its k-point to the true top, and the gap of 2.0 eV is HSE06's by our DFT code.", "As the Fermi level rises through the gap, the defect's charge goes from +3 to +1, then −1, then −3. (+3/+1) lies 0.05 eV above the valence-band top and 1.98 eV below the conduction-band bottom. It takes more than one electron at once (negative U), and there the charge +2 lies 0.24 eV higher. (+1/−1) lies 1.05 eV above the valence-band top and 0.99 eV below the conduction-band bottom. It takes more than one electron at once, but there the charge 0 lies 0.04 eV higher, so near that a negative U isn't shown. (−1/−3) lies 1.99 eV above the valence-band top and 0.04 eV below the conduction-band bottom. It takes more than one electron at once, but there the charge −2 lies 0.03 eV higher, so near that a negative U isn't shown.", "Counting from the valence-band top, the study from r²SCAN+rVV10's energies, in the same gap, has (+1/0) at 0.96 eV; (0/−1) at 1.00 eV; (−1/−2) at 1.94 eV; (−2/−3) at 1.95 eV.", "At a charge of +3, its 2 nearest Al (at first 2.44 Å away) move about 0.5 Å outwards, and its 2 nearest In (at first 2.62 Å away) move about 0.45 Å outwards. At a charge of +1, its 2 nearest Al (at first 2.44 Å away) move by 0.2 to 0.5 Å outwards, and its 2 nearest In (at first 2.62 Å away) move about 0.5 Å inwards. At a charge of −1, its 2 nearest Al (at first 2.44 Å away) move about 0.2 Å inwards, and its 2 nearest In (at first 2.62 Å away) move by 0.5 to 0.7 Å inwards. At a charge of −3, its 2 nearest Al (at first 2.44 Å away) move about 0.65 Å inwards, and its 2 nearest In (at first 2.62 Å away) move about 0.55 Å inwards.", "That near the valence-band top, and at so high a charge, (+3/+1) may not lie in the gap at all, given the error of the correction for the cell's size. That near the conduction-band bottom, and at so high a charge, (−1/−3) may not lie in the gap at all, given the error of the correction for the cell's size."]}, "run_times": {"this_property": ["Our DFT code, r²SCAN single point, 2 runs (12 atoms): 22 s (36 k-points) and 24 s (135 k-points) on 4 vCPUs.", "Our DFT code, r²SCAN single point with band energies, 3 runs (12 atoms): from 26 s (4×4×4 k-mesh, bands at 4 k-points) to 30 s (36 k-points, bands at 64 k-points) on 4 vCPUs (Intel Xeon), summing to 83 s.", "Our DFT code, HSE06 single point with band energies (12 atoms, 36 k-points, bands at 2 k-points): 85 s on 16 vCPUs (AMD EPYC).", "Our DFT code, r²SCAN DFPT Γ-point phonons, permittivity and Born charges with their ground state (12 atoms, 60 k-points, 6×6×6 k-mesh for the density and further k-points of its own for the field's response): 10 min on 4 vCPUs (Intel Xeon 6975P-C).", "pydefect, finite-size charge corrections, 30 runs: 2 to 3 s each on 4 vCPUs, summing to 68 s.", "Its runs, timed or not, include those on the perfect crystal, and the semilocal search for the defect's structures."]}}